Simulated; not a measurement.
{"formula": "GeTe", "space_group": "R3m", "property": "point defect", "of": {"defect": "Mg on Ge's site"}, "method": {"name": "HSE06 supercell at one k-point, with the atoms relaxed from where r²SCAN+rVV10 left them after a search in PBEsol, and corrected for its size, with r²SCAN+rVV10's changes of energy in a larger supercell of 100 atoms", "program": "VASP 6.6.1, with our DFT code for the band gap and the permittivities, and pydefect 0.10.1 for the correction", "known_error": "This sort of defect wasn't checked systematically, but donors' levels deeper than 0.1 eV were 0.3 eV from measured ones on average, and anion vacancies' 0.5 eV; those tests had no larger supercell and no relaxation in the hybrid. This method failed a later check on impurities in Ge, which was that check's only host with a gap under 1 eV. It missed 9 of 19 measured levels, and we allowed at most a fifth. With each missed one put at a band edge, it was off by 31% of the gap on average, and a guess of mid-gap by 24%. That leaves out 11 more, which it hadn't settled or hadn't been run for."}, "notes": ["Charges from +2 to −2 were calculated, in a supercell of 50 atoms whose images lie 10.8 Å apart. There, at one mean-value k-point, away from Γ, VASP relaxed 26 defect structures with PBEsol, and then, with r²SCAN+rVV10, the best at each charge that the defect held. A relaxation stops, often at its first step in the second functional, once it is predicted to gain under 4 meV more in the first or 8 meV in the second, and that gain is counted. One that runs out of steps may have up to 50 meV left. The size correction (after Kumagai and Oba) uses a static permittivity of 39 to 104 by axis.", "An electron that might trap itself beside it wasn't sought. Only the nearest neighbours are listed, so longer bonds may be left out.", "The remaining notes are on the crystal's structure and ground state.", "A real form can lie above another if it is made at high pressure or temperature. DFT can also misrank two forms, as r²SCAN puts rutile above anatase, and hcp Co above bcc.", "Without spin–orbit coupling, a narrow gap in r²SCAN+rVV10 of a compound of Sb, Te, Hg or Tl can be too wide as well as too narrow."], "caution": "The crystal's structure or ground state is in some doubt; see the notes after the results.", "values": {"host_band_gap_eV": 0.73, "stable_charges": [0], "transition_levels": []}, "structure": {"cell": {"a": 4.172, "c": 10.81}, "sites": [["Ge", "3a", 0, 0, 0], ["Te", "3a", 0, 0, 0.4677]], "relaxed_in": "r²SCAN+rVV10", "starting_structure": "a calculated one from the Materials Project"}, "ground_state": {"method": "r²SCAN+rVV10", "program": "our DFT code", "energy_above_hull_meV_per_atom": 24, "magnetic_order": "none"}, "notes_on_the_results": {"notes": ["VASP then relaxed the perfect cell and two of the defect's structures in HSE06, on the same lattice but without dispersion forces. The perfect cell's atoms moved by up to 0.01 Å, which gained 0.02 eV, and the defect's structures were given the same moves beforehand. The valence-band top is the perfect cell's highest level, moved by r²SCAN's step from its k-point to the true top, and the gap of 0.7 eV is HSE06's by our DFT code. These values leave out spin–orbit coupling, which narrows the ground state's gap by 0.08 eV.", "With r²SCAN+rVV10, VASP also relaxed the states that are stable or nearly so in a larger supercell, of 100 atoms whose images lie 14.0 Å apart, and corrected them likewise. That changed their energies by −0.08 eV at 0. HSE06 wasn't run in that cell, and its energies at those charges are given the same changes.", "The defect is neutral at every Fermi level, with no level found in the gap. No positive state was found to be stable in the gap. No negative state was found to be stable in the gap (though the crossing (0/−2) lies only 0.31 eV inside the conduction band).", "Counting from the valence-band top, the study from r²SCAN+rVV10's energies, in the same gap, has no level in the gap.", "At a charge of 0, it has 6 Te at 2.88 to 3.14 Å, where Ge had 6 Te at 2.80 to 3.24 Å.", "The defect's own relaxation in HSE06 gained 0.01 eV at 0 and 0.04 eV at −2.", "The functionals r²SCAN+rVV10, HSE06 and DD-RSH-CAM agree that this defect stays neutral, with no donor or acceptor level. These results aren't independent: each hybrid starts from r²SCAN+rVV10's structures and spins and tries no other charge, and r²SCAN+rVV10 takes HSE06's band edges.", "Across a series of dopants on Ge's site in this crystal, r²SCAN+rVV10 and HSE06 agree on the trend of the levels that both give as values. Among 13 dopants, 33 pairs of those levels have the same charges and lie at least 5% of the gap apart in some functional, and both put 33 of these pairs in the same order. That leaves out any level that one of them doesn't settle, on which they may agree less. On whether a dopant can turn positive, negative, both or neither anywhere in the gap, they agree for 17 of the 21 whose stable charges both give. DD-RSH-CAM has too few of those levels to be compared.", "The remaining notes are on the crystal's structure and ground state.", "The crystal lies 24 meV per atom above another structure of this formula, one from Alexandria in space group R-3m, whose strongest bonds, judged by their lengths, form layers."]}, "run_times": {"this_property": ["Our DFT code, r²SCAN single point, 2 runs (2 atoms): 4 s (9×9×9 k-mesh) and 7 s (196 k-points) on 4 vCPUs (Intel Xeon).", "Our DFT code, r²SCAN single point with band energies, 4 runs (2 atoms): from 4 s (432 k-points, bands at 45 k-points) to 12 s (432 k-points, bands at 249 k-points) on 4 vCPUs, summing to 24 s.", "Our DFT code, HSE06 single point with band energies (2 atoms, 7×7×7 k-mesh, bands at 8 k-points): 24 s on 16 vCPUs (AMD EPYC).", "Our DFT code, r²SCAN DFPT Γ-point phonons, permittivity and Born charges with their ground state (2 atoms, 9×9×9 k-mesh, 18×18×18 k-mesh for the density and further k-points of its own for the field's response): 2.0 min on 4 vCPUs (AMD EPYC).", "pydefect, finite-size charge corrections, 25 runs: 1 to 2 s each on 4 vCPUs, summing to 46 s.", "Its runs, timed or not, include those on the perfect crystal, and the semilocal search for the defect's structures."]}}